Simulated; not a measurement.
{"formula": "Sr8PdCu2", "space_group": "C2/m", "property": "Bader charges", "method": {"name": "r²SCAN+rVV10, with Bader's analysis of the density", "program": "our DFT code", "known_error": "In our tests on over 100 crystals, our DFT code's and VASP's mean charges of an element differed by 0.01 e in the median, and by about 0.3 e at most, in perchlorates, where our DFT code's match a calculation with all the electrons."}, "notes": ["Sites are numbered by element in the order of the structure's list, and are given only where an element's atoms differ by 0.05 e or more.", "A Bader charge is not an oxidation state: in a salt it's usually smaller, and in an alloy it also counts how the atoms share the space.", "Our own script averages the atoms' charges, and gives any maximum of the density on a bond between two like atoms of a non-metal or metalloid to those atoms.", "Electrons between the atoms, as in an electride, count as an atom's unless the density has a maximum there."], "structure": {"cell": {"a": 14.277, "b": 8.141, "c": 8.098, "beta": 89.87}, "sites": [["Sr", "4i", 0.2011, 0, 0.8808], ["Sr", "4i", 0.2852, 0, 0.3929], ["Sr", "8j", 0.0381, 0.2488, 0.2553], ["Pd", "2a", 0, 0, 0], ["Cu", "4i", 0.0816, 0, 0.5419]], "relaxed_in": "r²SCAN+rVV10", "starting_structure": "a calculated one from the Alexandria database"}, "values": {"mean_charges_e": {"Sr": 0.7, "Pd": -2.29, "Cu": -1.64}, "charges_of_unlike_sites_e": {"Sr1": 0.85, "Sr2": 0.45, "Sr3": 0.74}, "mean_basin_volumes_Å3": {"Sr": 41.3, "Pd": 53.0, "Cu": 43.7}}, "ground_state": {"method": "r²SCAN+rVV10", "program": "our DFT code", "energy_above_hull_meV_per_atom": 87, "magnetic_order": "none"}, "run_times": {"this_property": ["Our DFT code, r²SCAN+rVV10 single point with Bader charges (11 atoms, 200 k-points): 26 s on 16 vCPUs (AMD EPYC)."]}}